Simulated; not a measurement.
{"formula": "Ta5Si", "space_group": "Cmmm", "property": "optical response and colour of a metal", "method": {"name": "r²SCAN", "program": "dft", "known_error": "In our tests on 21 metals, its reflectance near 633 nm missed the measured one by 4 percentage points in the median, but by 19 to 28 in copper, TiN and AuAl₂, and in an earlier test by 38 in VN."}, "notes": ["The spectrum is that of independent particles, without local fields or spin–orbit coupling. The free electrons' damping isn't calculated, but taken as 0.1 eV. The transitions between bands are smeared by 0.1 eV, and their lifetimes, which would smooth peaks and dips, are left out.", "A reflectance is a flat surface's at normal incidence, and the colour is that of its mirror reflection in daylight. They and ε are means over polarisations. The film is free-standing and has that mean ε, and the sunlight is AM1.5G. The sphere is far smaller than the wavelength, and a value for a range is a mean over photon energy.", "The lowest plasmon is taken as the first energy at which ε₁ rises through zero with an ε₂ under 2, or under 5 if that zero is sharp. The strongest peak of energy loss can lie far higher. Over 8 eV ε₁ often grazes zero, so the plasmon can be many eV wide, and another zero could have counted. Its energy hasn't been tested against measurement."], "values": {"unscreened_plasma_energy_of_free_electrons_eV": 3.76, "least_unscreened_plasma_energy_over_polarisations_eV": 3.22, "polarisation_of_plasmon_and_onset": "along c", "lowest_plasmon_eV": 21.74, "interband_onset_eV": null, "reflectance_percent": {"450 nm": 52, "550 nm": 57, "633 nm": 60, "650 nm": 60}, "permittivity_at_633_nm": {"ε1": -1.5, "ε2": 28}, "interband_ε2": {"0.5 eV": 79, "0.75 eV": 60, "1 eV": 44, "1.25 eV": 40, "1.5 eV": 34, "2 eV": 27, "3 eV": 15, "5 eV": 16}, "plasmonic_quality_−ε1/ε2_at_633_nm": 0.05, "colour_CIELAB": {"L*": 80, "a*": 1, "b*": 5, "C*": 6}, "sunlight_absorbed_by_an_opaque_piece_percent": 40, "daylight_through_a_10_nm_film_percent": 19, "width_of_hyperbolic_range_eV": 0.0, "absorption_of_a_small_sphere_in_water_um2_per_um3": {"400 to 700 nm": 13, "700 to 1350 nm": 3.8}, "mean_interband_ε2_from_800_to_2500_nm": 50}, "structure": {"cell": {"a": 4.441, "b": 13.338, "c": 3.486}, "sites": [["Ta", "2a", 0, 0, 0], ["Ta", "4i", 0, 0.3383, 0], ["Ta", "4j", 0, 0.161, 0.5], ["Si", "2c", 0.5, 0, 0.5]], "relaxed_in": "r²SCAN", "starting_structure": "a guess, made by putting other elements into a known structure and scaling its cell"}, "ground_state": {"method": "r²SCAN", "program": "dft", "energy_above_hull_meV_per_atom": 163, "magnetic_order": "none"}, "notes_on_the_results": {"notes": ["The free electrons' plasma energy is 3.76 eV (3.8 along a, 3.2 along b and 4.2 along c). The plasmon is given for light polarised along c, where the crystal conducts best. That polarisation's ε₁ first rises through zero at 0.77 eV, but with an ε₂ of 59 that is too damped to count as a plasmon. The lowest zero that is sharp, or has little loss, is the plasmon at 21.74 eV.", "For light polarised along c, the ε₂ of the transitions between bands is already over 1 at 0.3 eV, the lowest energy that is looked at, so no onset is given. A clear window, in which it stays under 1 just above the plasmon, is looked for only where the plasmon lies under 5 eV.", "At 633 nm, by axis, ε is 3.9 + 26i along a, −3.1 + 33i along b and −5.3 + 25i along c. Depending on the polarisation, it reflects 56% along a, 63% along b and 61% along c, a contrast of 7 points.", "The absorption of a small sphere of it in water has no strong, clear peak between 0.5 and 5 eV, but rises to 33 μm² per μm³ by 5 eV. The sphere's plasmon needs ε₁ near −3.5 and a small ε₂.", "From 1.68 eV to 2.99 eV, ε₁ is negative for one polarisation and positive for another, and that is the widest of several such stretches. But to count as hyperbolic it has to be larger in size than ε₂ in both, and no such range is 0.05 eV wide. Within that stretch it comes nearest at 1.96 eV, where ε is 3.9 + 26i along a, −3.1 + 33i along b and −5.3 + 25i along c."]}, "run_times": {"this_property": ["r²SCAN single point with independent-particle optics (6 atoms, 560 k-points, 57 empty bands): 17 min on 4 vCPUs (Intel Xeon)."]}}